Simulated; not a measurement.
{"formula": "BaMg5Bi4", "space_group": "P-3m1", "property": "point defect", "of": {"defect": "interstitial H"}, "method": {"name": "HSE06 supercell at one k-point, with the atoms held where r²SCAN+rVV10 left them after a search in PBEsol, and corrected for its size", "program": "VASP 6.6.1, with our DFT code for the band gap and the permittivities, and pydefect 0.10.1 for the correction", "known_error": "Hydrogen's levels were 0.09 eV from measured ones on average in eight semiconductors."}, "notes": ["Charges from +1 to −1 were calculated, in a supercell of 60 atoms whose images lie 9.5 Å apart. There, at one mean-value k-point, away from Γ, VASP relaxed twelve defect structures with PBEsol, and then, with r²SCAN+rVV10, the best at each charge that the defect held. A relaxation stops, often at its first step in the second functional, once it is predicted to gain under 4 meV more in the first or 8 meV in the second, and that gain is counted. One that runs out of steps may have up to 50 meV left. The size correction (after Kumagai and Oba) uses a static permittivity of 23 to 24 by axis.", "Only its likeliest places were calculated, so a lower one may have been missed. Only the nearest neighbours are listed, so longer bonds may be left out.", "The remaining notes are on the crystal's structure and ground state.", "Without spin–orbit coupling, the gap in r²SCAN+rVV10 of a compound of Pb, Bi or Po can be far wider than the real one, as it is in PbTe and Bi₂Te₃.", "With spin–orbit coupling a gap in r²SCAN+rVV10 is usually too narrow, so it needn't be nearer the real one than the gap without."], "caution": "Some of these results are doubtful; see the notes after them.", "values": {"host_band_gap_eV": 0.59, "stable_charges": [1, -1], "transition_levels": [{"charges": "+1/-1", "above_valence_band_eV": 0.39, "below_conduction_band_eV": 0.2}]}, "structure": {"cell": {"a": 4.756, "c": 15.643}, "sites": [["Ba", "1a", 0, 0, 0], ["Mg", "1b", 0, 0, 0.5], ["Mg", "2d", "1/3", "2/3", 0.2048], ["Mg", "2d", "1/3", "2/3", 0.67], ["Bi", "2d", "1/3", "2/3", 0.3962], ["Bi", "2d", "1/3", "2/3", 0.8581]], "relaxed_in": "r²SCAN+rVV10", "starting_structure": "a calculated one, made by putting other elements into a structure from the Materials Project or the Crystallography Open Database and relaxing it with the learned potential PET-OMat"}, "ground_state": {"method": "r²SCAN+rVV10", "program": "our DFT code", "energy_above_hull_meV_per_atom": 7, "magnetic_order": "none"}, "notes_on_the_results": {"notes": ["VASP then ran HSE06 on three of the defect's structures and on the perfect cell, with the atoms held. Those are the states that were stable in r²SCAN or might become so, and the hybrid hasn't tested any other charge. The valence-band top is the perfect cell's highest level, moved by r²SCAN's step from its k-point to the true top, and the gap of 0.6 eV is HSE06's by our DFT code. Spin–orbit coupling is left out, and may narrow that gap by up to about 1 eV.", "As the Fermi level rises through the gap, the defect's charge goes from +1 to −1. (+1/−1) lies 0.39 eV above the valence-band top and 0.20 eV below the conduction-band bottom. It takes more than one electron at once (negative U), and there the charge 0 lies 0.19 eV higher by a hydrogen-like estimate.", "Counting from the valence-band top, the study from r²SCAN+rVV10's energies, in the same gap, has (+1/−1) at 0.39 eV.", "At a charge of +1, it has 1 Bi at 1.91 Å and 2 Mg at 1.98 Å. At a charge of −1, it has 2 Mg at 1.87 to 1.91 Å, and 2 Mg atoms have moved 0.7 to 0.9 Å towards it."]}, "run_times": {"this_property": ["Our DFT code, r²SCAN single point, 2 runs (10 atoms): 6 s (36 k-points) and 8 s (144 k-points) on 4 vCPUs (AMD EPYC).", "Our DFT code, r²SCAN single point with band energies (10 atoms, 98 k-points, bands at 76 k-points): 11 s on 16 vCPUs (AMD EPYC).", "Our DFT code, r²SCAN single point with band energies, 3 runs (10 atoms, 98 k-points): from 8 s (bands at 5 k-points) to 12 s (bands at 26 k-points) on 4 vCPUs (AMD EPYC), summing to 31 s.", "Our DFT code, HSE06 single point with band energies (10 atoms, 72 k-points, bands at 1 k-point): 69 s on 16 vCPUs (AMD EPYC).", "Our DFT code, r²SCAN single point with band energies (10 atoms, 72 k-points, bands at 4 k-points): 5 s on 4 vCPUs (AMD EPYC).", "Our DFT code, r²SCAN DFPT Γ-point phonons, permittivity and Born charges with their ground state (10 atoms, 144 k-points, 1,125-point k-mesh for the density and further k-points of its own for the field's response): 2.6 min on 16 vCPUs (AMD EPYC).", "pydefect, finite-size charge corrections, 14 runs: 2 to 4 s each on 4 vCPUs, summing to 34 s.", "Its runs, timed or not, include those on the perfect crystal, and the semilocal search for the defect's structures."]}}